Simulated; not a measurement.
{"formula": "Mn3SbTe3", "space_group": "P6_3/m", "property": "lattice thermal conductivity", "of": {"temperature_K": 600}, "method": {"name": "the phonons' Boltzmann equation with three-phonon, four-phonon and isotope scattering but none by electrons or spins, and wave-like tunnelling between branches, on forces from r²SCAN+rVV10", "program": "The DFT code, phono3py 4.13 and FourPhonon 1.3, with our own scripts for the force constants", "known_error": "In our tests near 300 K, some in PBEsol, crystals that were too anharmonic for this method or had imaginary modes came out at 0.3 to 4 times the measured value."}, "notes": ["The crystal is taken as perfectly ordered, and any mixing of its elements on one kind of site, as in a solid solution, would usually lower the conductivity, and greatly if their masses differ widely.", "The supercells' electrons are smeared by 0.2 eV, which weakens any anomaly that comes from the Fermi surface.", "Wavevectors q are in the reciprocal axes of the conventional cell.", "The values leave out spin–orbit coupling.", "The remaining notes are on the crystal's structure and ground state.", "r²SCAN+rVV10 can give a metal moments that are too large, or that the real one lacks, and can choose the wrong order.", "r²SCAN's large moments on Mn made several metals' volumes over 5% too large in our tests."], "caution": "Some of these results are doubtful; see the notes after them.", "values": {"conductivity_W_per_m_K": null}, "structure": {"cell": {"a": 10.388, "c": 4.027}, "sites": [["Mn", "6h", 0.4829, 0.1198, 0.25], ["Sb", "2c", "1/3", "2/3", 0.25], ["Te", "6h", 0.3512, 0.2946, 0.25]], "relaxed_in": "r²SCAN+rVV10", "starting_structure": "a calculated one, made by putting other elements into a structure from the Materials Project or the Crystallography Open Database and relaxing it with the learned potential PET-OMat"}, "ground_state": {"method": "r²SCAN+rVV10", "program": "dft", "energy_above_hull_meV_per_atom": 127, "magnetic_order": "antiferromagnetic"}, "notes_on_the_results": {"notes": ["The conductivity isn't settled, since in displacements as large as thermal motion's at 600 K the cubic forces are 37.4% of the harmonic ones, and we trust force constants of the lattice at rest only up to 30%. The fitted force constants give no imaginary phonon.", "Its phonons' widths are on average 8.1% of their frequencies, where we trust this perturbation theory only up to 8%. The solution itself came to 0.64 W/(m K), as a mean over directions. That and the figures below may be far off, and count as no values. In our tests, crystals that were too anharmonic mostly came out at 0.4 to 0.9 times their measured conductivities, but CuI at 4 times. The force constants were fitted to the forces in 86 randomly displaced supercells, without the long-range forces of Born charges, which need a gap.", "By direction, the solution came to 0.49 W/(m K) in the plane of a and b, and 0.93 along c.", "The forces are those of the antiferromagnetic state that was calculated, at 0 K. Heat that the spins carry is left out, and so is their scattering of phonons. That scattering would lower the lattice's part, above all where the spins are disordered. In r²SCAN+rVV10 the crystal has no gap, or one of under 0.1 eV. Heat that electrons carry, which is most of a good metal's, is left out, and so is their scattering of phonons. In our test, InAs, InSb and black phosphorus, whose calculated gaps are under 0.1 eV, came within 13% of their measured conductivities. Cu, TiC and θ-TaN came within 15% of the lattice's part in published calculations that have that scattering, but W was 4 times as high. Al was about 2 to 3.5 times as high as published even without it. TiN, HfN, TaC and NbC, which were checked for their high values, were 4 to 9 times as high as published lattice parts.", "The heat capacity is 1.53 MJ/(m³ K). In displacements as large as classical thermal motion's, the cubic forces are 37% of the harmonic ones. The strongest bonds set that figure, which says little of a loosely held atom. Over all the modes, most of which carry little heat, the phonons' widths are on average 8.1% of their frequencies. Four-phonon collisions make 13% of the scattering of those that carry the heat.", "Half of the heat is carried by phonons below 31 cm⁻¹, and nine tenths below 67, in a spectrum that reaches 210 and whose widest gap runs from 118 to 151. Half is carried by free paths of over 8.4 nm, in modes that hold 1.2% of the heat capacity. Half is carried by phonons that are faster than 1.5 km/s, and half by those that live longer than 5.6 ps. These medians follow whichever modes still carry the heat, so more scattering can raise them.", "By frequency, in steps of 10 cm⁻¹ from zero, the shares of the heat are 2, 24, 21, 15, 11, 10, 8 and 4%, with 5% above 80. By branch, counted from the lowest at each wavevector, the first 6 carry 17, 22, 26, 8, 5 and 4%, and the other 36 together 17%.", "These are the 8 modes with the largest shares of the heat on this mesh of 735 wavevectors, each with its number of equivalent wavevectors, its frequency, speed and lifetime, and their joint share: branch 3 at q = (1/7, 0, 0), ×6, 15 cm⁻¹, 2.7 km/s, 26 ps, 5.9%; branch 2 at q = (1/7, 0, 1/15), ×12, 14 cm⁻¹, 1.7 km/s, 29 ps, 4.9%; branch 3 at q = (1/7, 0, 1/15), ×12, 23 cm⁻¹, 3.0 km/s, 9.0 ps, 4.5%; branch 3 at q = (0, 0, 1/15), ×2, 18 cm⁻¹, 3.2 km/s, 28 ps, 3.4%; branch 1 at q = (1/7, 0, 0), ×6, 8 cm⁻¹, 1.5 km/s, 31 ps, 2.1%; branch 2 at q = (1/7, 1/7, 1/15), ×12, 19 cm⁻¹, 1.7 km/s, 14 ps, 1.9%; branch 3 at q = (1/7, 1/7, 1/15), ×12, 30 cm⁻¹, 2.5 km/s, 5.9 ps, 1.7%; branch 1 at q = (1/7, 0, 1/15), ×12, 13 cm⁻¹, 1.7 km/s, 9.9 ps, 1.7%. The modes nearest Γ also stand for the longer waves that the mesh misses, so their shares, and those of the lowest frequencies, depend on the mesh.", "It would be 13% higher without four-phonon scattering, the same with one isotope of each element, and 1% lower by relaxation times, which treat every collision as resisting the flow. Tunnelling between modes gives 22% of it, or 0.14 W/(m K), which is left out of the shares of the heat above. Our own correction for the longest sound waves, which phono3py's mesh samples poorly, gives 9% of the conductivity. In grains of 100 nm, whose walls scatter every phonon, it is 0.56 W/(m K), or 88% as much. That includes 0.14 W/(m K) of tunnelling, which was calculated again with the walls' scattering added to the modes' widths. Of the heat in those grains, tunnelling aside, half is carried below 35 cm⁻¹ and nine tenths below 70, and the lowest three branches carry 61%. With tunnelling, the conductivity within such a grain is 0.43 W/(m K) along a, 0.43 along b and 0.83 along c. Tunnelling isn't calculated again for the mean values without four-phonon scattering and with one isotope of each element, but is held at 0.14 W/(m K).", "By the fitted force constants, the lowest optical mode at Γ is 45 cm⁻¹, moving the atoms mostly perpendicular to c, with 77% of its kinetic energy on Te and 23% on Mn; and the lowest mode of the waves that double the cell, at M, is 21 cm⁻¹, moving the atoms mostly perpendicular to c, with 60% of its kinetic energy on Te, 24% on Mn and 16% on Sb. Under 40 cm⁻¹ the fit can be off by tens of cm⁻¹, and can hide a weak instability. A mode can be low because its atoms are heavy, so these shares needn't show which atom is held most loosely.", "At 600 K its phonons are strongly damped. Heat then also shifts their frequencies, which is left out, and can change the value by a third or more.", "In its harmonic spectrum, by frozen waves, a mode at Γ or on the zone's boundary is too soft, beside the calculation's noise, to be sure of its frequency or that it's real.", "The remaining notes are on the crystal's structure and ground state.", "Against the structure on which the magnetic orders were first compared, the lowest one's relaxation strains the crystal by up to 1.7% and shifts atoms by up to 0.12 Å."]}, "run_times": {"this_property": ["Drawing of randomly displaced supercells: 1 s on 4 vCPUs (AMD EPYC).", "r²SCAN+rVV10 single point, 90 runs (spin-polarised): from 46 s (42 atoms, 24 k-points) to 3.7 min (70 atoms, 32 k-points) on 16 vCPUs, summing to 2.9 h.", "phono3py and FourPhonon, phonon Boltzmann transport with three-phonon scattering and randomly sampled four-phonon processes, after a fit of force constants to given forces (14 atoms, 735 three-phonon q-points): 5.9 min on 16 vCPUs (AMD EPYC).", "Together these used 47 vCPU-hours."]}}